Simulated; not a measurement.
{"formula": "Tl2CuCdCl6", "space_group": "I4/m", "property": "band gap", "method": {"name": "HSE06, without phonons or spin–orbit coupling, but for the values that name the coupling", "program": "dft", "known_error": "In our tests on 44 magnetic insulators of 3d metals, HSE06 missed the measured gap, mostly an edge of absorption, by 0.7 eV on average, and was usually too wide."}, "notes": ["Whether the gap is direct is judged in the zone of the magnetic cell, which is twice as large as the crystal's primitive cell and folds its bands.", "That is with the moments along c, and is only an estimate, since a magnet's band edges may be other states in the two methods.", "The remaining notes are on the crystal's structure and ground state.", "r²SCAN binds monovalent Cu in halides too weakly against divalent Cu and the metal, by 0.3 to 0.5 eV for each Cu atom in our tests against measurement. So it makes the real CuCl, CuBr and CuI unstable, and halides with less Cu too stable.", "r²SCAN+rVV10 can choose the wrong magnetic order, or give one to a crystal that really has none."], "structure": {"cell": {"a": 6.786, "c": 10.789}, "sites": [["Tl", "4d", 0, 0.5, 0.25], ["Cu", "2a", 0, 0, 0], ["Cd", "2b", 0, 0, 0.5], ["Cl", "4e", 0, 0, 0.2652], ["Cl", "8h", 0.1712, 0.2895, 0]], "relaxed_in": "r²SCAN+rVV10", "starting_structure": "a calculated one from the Alexandria database"}, "values": {"band_gap_eV": 2.21, "gap_type": "direct", "least_direct_gap_eV": 2.21, "band_gap_with_spin_orbit_eV": 2.21, "sizes_of_the_largest_moments_within_atomic_spheres_μB": {"Cu": 0.66}}, "ground_state": {"method": "r²SCAN+rVV10", "program": "dft", "energy_above_hull_meV_per_atom": 29, "band_gap_eV": 0.93, "band_gap_with_spin_orbit_eV": 0.92, "magnetic_order": "antiferromagnetic"}, "notes_on_the_results": {"notes": ["Spin–orbit coupling doesn't change the gap in r²SCAN+rVV10 on this structure, and so is taken not to change HSE06's."]}, "run_times": {"this_property": ["HSE06 single point with band energies (20 atoms, 18 k-points, bands at 10 k-points, spin-polarised): 99 s on 16 vCPUs (Intel Xeon)."]}}